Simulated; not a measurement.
{"formula": "TlVPS5", "space_group": "C2/m", "property": "electric field gradients and quadrupole couplings", "method": {"name": "r²SCAN", "program": "dft", "known_error": "In our tests on 74 crystals, none a known magnet or with a U, 83 quadrupole couplings lay typically 10% from the measured ones, but small ones can be far off, and in four salts with nearly degenerate d orbitals Fe's Mössbauer splittings were mostly 1.6 to 3 times too large."}, "notes": ["The gradients are for atoms at rest. Vzz is the tensor's principal value of largest size. A coupling is the size of eQVzz/h, for the isotope's tabulated quadrupole moment Q (Stone, IAEA, INDC(NDS)-0833, 2021). A site's number counts its element's sites in the structure's order.", "Spin–orbit coupling is left out, which can move the gradients at and beside Tl. In our tests it moved some heavy elements' by next to nothing, and Bi's in Bi₂Se₃ by over half.", "We haven't compared a gradient at Tl with measurement, so the known error doesn't cover it.", "The gradients are those of the magnetic state, whose order, uneven filling of the orbitals or slight distortion can give a site a gradient or an asymmetry that the structure's symmetry forbids. Where it makes a site's atoms differ, the largest is given. An NQR line leaves out the hyperfine field of that order, which would split it.", "The remaining notes are on the crystal's structure and ground state.", "r²SCAN can choose the wrong magnetic order, or give one to a crystal that really has none."], "caution": "Some of these results are doubtful; see the notes after them.", "structure": {"cell": {"a": 17.8, "b": 6.884, "c": 6.534, "beta": 100.65}, "sites": [["Tl", "4i", 0.2186, 0, 0.2217], ["V", "4g", 0, 0.2121, 0], ["P", "4i", 0.368, 0, 0.778], ["S", "4i", 0.065, 0, 0.842], ["S", "4i", 0.2545, 0, 0.7185], ["S", "4i", 0.4179, 0, 0.0906], ["S", "8j", 0.0833, 0.2602, 0.3316]], "relaxed_in": "r²SCAN", "starting_structure": "a guess, made by putting other elements into another crystal's structure, and relaxing or resizing it with learned potentials"}, "values": {"sites": {"Tl": {"Vzz_1e21_V_per_m2": -5.92, "asymmetry": 0.44}, "V": {"Vzz_1e21_V_per_m2": -5.05, "asymmetry": 0.04, "Vzz_axis": "at 41° to its shortest bond (to S)", "isotope": "51V", "quadrupole_coupling_size_MHz": 6.35, "highest_NQR_line_MHz": 1.36}, "P": {"Vzz_1e21_V_per_m2": -2.06, "asymmetry": 0.62}, "S1": {"Vzz_1e21_V_per_m2": 5.6, "asymmetry": 0.84, "isotope": "33S", "quadrupole_coupling_size_MHz": 9.4, "highest_NQR_line_MHz": 5.23}, "S2": {"Vzz_1e21_V_per_m2": 16.3, "asymmetry": 0.14, "isotope": "33S", "quadrupole_coupling_size_MHz": 27.3, "highest_NQR_line_MHz": 13.7}, "S3": {"Vzz_1e21_V_per_m2": 13.5, "asymmetry": 0.28, "isotope": "33S", "quadrupole_coupling_size_MHz": 22.6, "highest_NQR_line_MHz": 11.4}, "S4": {"Vzz_1e21_V_per_m2": 14.7, "asymmetry": 0.51, "isotope": "33S", "quadrupole_coupling_size_MHz": 24.7, "highest_NQR_line_MHz": 12.9}}}, "ground_state": {"method": "r²SCAN", "program": "dft", "energy_above_hull_meV_per_atom": 0, "magnetic_order": "ferromagnetic", "kind_of_order_is_decided_in_this_method": false}, "notes_on_the_results": {"notes": ["By Löwdin's projections, V's d orbitals hold 3.66 electrons, and dxy + dx²−y² − (dxz + dyz)/2 − dz² is −0.29, with z along the axis of Vzz. These counts move charge from anions to cations, so they compare only between sites with like neighbours, and to about 0.03 electron. A positive imbalance makes Vzz more positive, but uneven p orbitals, which aren't counted, often outweigh it.", "Where the asymmetry is near 1, Vzz's sign and axis say little.", "The remaining notes are on the crystal's structure and ground state.", "The magnetic order is undecided, since the lowest states are too close to rank with confidence.", "Calculated moments can open a gap as narrow as this crystal's in one that is really a metal, as r²SCAN's do in TaSe₂, though a real gap may also be wider."]}, "run_times": {"this_property": ["r²SCAN single point with electric field gradients (16 atoms, 120 k-points, spin-polarised): 3.6 min on 16 vCPUs (Intel Xeon).", "r²SCAN single point (16 atoms, 120 k-points, spin-polarised): 3.6 min on 16 vCPUs (Intel Xeon).", "Together these used 1.9 vCPU-hours."]}}